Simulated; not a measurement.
{"formula": "Nb11W5", "space_group": "Pm-3m", "property": "orbital make-up of the electronic states", "method": {"name": "r²SCAN, with Löwdin's projections of the states", "program": "our DFT code", "known_error": "In our tests on 61 crystals, our DFT code and VASP agreed within 0.05 eV on a centre and 1 point on a share nine times in ten, but another choice of orbitals often changes a share by 10 to 60% of itself, and typically moves a centre by 0.1 eV, or by 0.3 for an early metal's d and 0.7 for a metal's p."}, "notes": ["Our DFT code projects the states on free atoms' orbitals, made orthogonal by Löwdin's method, and our own script averages over energy, so counts and shares are approximate.", "A shell's centre is the mean energy of the middle 80% of its filled states, over all its element's atoms, and its marks are the means around their 10% and 90% points. Its count includes its share of the bonds, so a formally empty shell has one too.", "Energies are from the Fermi level, and states are counted down to −17 eV. A shell may have gaps between its marks, so its centre is a mean and needn't be a level. Weight in a distant band can pull a mark far out, and the centre too.", "Densities of states are of both spins, and are converged to about 5%, except beside narrow peaks and in dips. Those at the Fermi level are averaged over about 0.1 eV, so beside a steep edge they take in its tail.", "The rest of the states lies in shells that aren't named, such as most elements' outer s, or in no orbital, as between the atoms. Most metals' empty p shells aren't projected on, so their neighbours' counts and shares take in part of that weight.", "These states are calculated without spin–orbit coupling, which would split W 5d."], "structure": {"cell": {"a": 6.508}, "sites": [["Nb", "3c", 0, 0.5, 0.5], ["Nb", "8g", 0.2483, 0.2483, 0.2483], ["W", "1a", 0, 0, 0], ["W", "1b", 0.5, 0.5, 0.5], ["W", "3d", 0.5, 0, 0]], "relaxed_in": "r²SCAN", "starting_structure": "a calculated one from the Open Quantum Materials Database"}, "values": {"filled_shells": {"Nb 4d": {"electrons_per_atom": 4.3, "centre_eV": -1.86, "lower_mark_eV": -3.8, "upper_mark_eV": -0.4}, "W 5d": {"electrons_per_atom": 4.9, "centre_eV": -1.91, "lower_mark_eV": -3.6, "upper_mark_eV": -0.5}}, "states_at_the_fermi_level_per_eV_per_atom": 1.0, "mean_states_per_eV_per_atom_in_ranges_from_the_fermi_level": {"−1.5 to 0 eV": 1.3, "−0.3 to 0 eV": 1.21, "0 to 0.3 eV": 0.77, "0 to 1.5 eV": 0.5}, "shares_at_the_fermi_level_percent": {"Nb 4d": 62, "W 5d": 25, "the rest": 14}, "states_at_the_fermi_level_per_eV_per_atom_of_its_element": {"Nb 4d": 0.89, "W 5d": 0.79}}, "ground_state": {"method": "r²SCAN", "program": "our DFT code", "energy_above_hull_meV_per_atom": 18, "magnetic_order": "none"}, "notes_on_the_results": {"notes": ["Within 1.5 eV of the Fermi level the density of states, per eV and atom and averaged over about 0.1 eV, is highest (1.67) at −0.60 eV. It stays above half of that from −2.12 to +0.13 eV, which reaches beyond those 1.5 eV. Within 1.5 eV of the Fermi level it is lowest (0.37) at +0.90 eV."]}, "run_times": {"this_property": ["Our DFT code, r²SCAN single point with density of states (16 atoms, 6×6×6 k-mesh, 10×10×10 k-mesh for the density of states): 14 s on 16 vCPUs (AMD EPYC)."]}}